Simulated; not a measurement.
{"formula": "Mg14ZnCrO16", "space_group": "Pmmm", "property": "magnetic ground state among collinear orders", "method": {"name": "r²SCAN+U (U = 1 eV on Cr)", "program": "dft", "known_error": "On oxides and halides with a U in our tests, it told rightly whether a magnet has a net moment or is an antiferromagnet in 158 of 184, missed measured ordered moments by 0.3 μB on average, and gave an order to 10 of 11 that really have none. Its competing phases and elements may have used any of our builds. Put on one zero, their energies agreed within 0.13 meV per atom in nine of ten, but about one magnetic run in fifty ended in another state."}, "notes": ["The moments are spins alone, and a site's is that within a sphere whose radius is about 0.4 of its atom's shortest bond.", "A label such as O3 counts that element's sites, in the structure's order.", "In our tests on oxides, the gap in r²SCAN with a U missed measured ones by 0.5 eV on average, and was about as often too wide as too narrow.", "With a U, an order of the d orbitals can distort a crystal far more than it really does."], "caution": "Some of these results are doubtful; see the notes after them.", "structure": {"cell": {"a": 4.213, "b": 8.375, "c": 8.544}, "sites": [["Mg", "1a", 0, 0, 0], ["Mg", "1g", 0, 0.5, 0.5], ["Mg", "2o", 0.5, 0.2498, 0], ["Mg", "2p", 0.5, 0.2496, 0.5], ["Mg", "2s", 0.5, 0, 0.2499], ["Mg", "2t", 0.5, 0.5, 0.2538], ["Mg", "4u", 0, 0.2507, 0.2522], ["Zn", "1c", 0, 0, 0.5], ["Cr", "1e", 0, 0.5, 0], ["O", "1b", 0.5, 0, 0], ["O", "1d", 0.5, 0, 0.5], ["O", "1f", 0.5, 0.5, 0], ["O", "1h", 0.5, 0.5, 0.5], ["O", "2m", 0, 0.2517, 0], ["O", "2n", 0, 0.249, 0.5], ["O", "2q", 0, 0, 0.2444], ["O", "2r", 0, 0.5, 0.2642], ["O", "4v", 0.5, 0.2498, 0.2497]], "relaxed_in": "r²SCAN+U (U = 1 eV on Cr)", "starting_structure": "a calculated one from the Materials Project"}, "values": {"magnetic_order": "ferromagnetic", "kind_of_order_is_decided_in_this_method": false, "net_moment_μB_per_formula_unit": 4.0, "magnetisation_T": 0.15, "site_moments_μB": {"Cr": 3.16, "O3": 0.03, "O8": 0.04}, "list_of_orders": [{"order": "spins opposed in none of the Cr–Cr pairs at 4.21 Å, all at 8.38 Å and none at 8.54 Å", "energy_meV_per_magnetic_atom": -0.1}, {"order": "parallel spins", "energy_meV_per_magnetic_atom": 0}, {"order": "spins opposed in none of the Cr–Cr pairs at 4.21 Å, none at 8.38 Å and all at 8.54 Å", "energy_meV_per_magnetic_atom": 0.0}, {"order": "spins opposed in none of the Cr–Cr pairs at 4.21 Å, all at 8.38 Å and all at 8.54 Å", "energy_meV_per_magnetic_atom": 0.0}, {"order": "spins opposed in all of the Cr–Cr pairs at 4.21 Å, all at 8.38 Å and none at 8.54 Å", "energy_meV_per_magnetic_atom": 4.6}]}, "ground_state": {"method": "r²SCAN+U", "program": "dft", "energy_above_hull_meV_per_atom": 54}, "notes_on_the_results": {"notes": ["By their coarse meshes of k-points, the list's energies can be several meV off.", "The crystal's relaxation began in space group P4/mmm with 32 atoms in the primitive cell, and didn't keep that symmetry.", "The magnetic order is undecided, since the lowest states are too close to rank with confidence. One of them has opposed spins and no net moment, and the values are for another. The pairs that O bridges at over 140° are Cr–O–Cr at 4.21 Å (180°).", "No state is clearly lower than this one, of those found from nine collinear starts. The list's distances and energies, per Cr, are from rougher runs with fewer k-points, on the structure relaxed from parallel spins. With the full k-points, and relaxed only where that promised a gain, the best other state lies 0.1 meV per Cr lower. That is so slight that parallel spins are shown by convention. The list leaves out further states, from +4.6 up.", "The electrons with a U may settle in several states, and this is the lowest that a search found in this cell. The orbitals with a U have less symmetry than the starting structure, and the atoms were free to follow."]}}